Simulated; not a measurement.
{"formula": "Y4SnSb3", "space_group": "Pm-3m", "property": "optical response and colour of a metal", "method": {"name": "r²SCAN+rVV10", "program": "dft", "known_error": "In our tests on 21 metals, its reflectance near 633 nm missed the measured one by 4 percentage points in the median, but by 19 to 28 in copper, TiN and AuAl₂, and in an earlier test by 38 in VN."}, "notes": ["The spectrum is that of independent particles, without local fields or spin–orbit coupling. The free electrons' damping isn't calculated, but taken as 0.1 eV. The transitions between bands are smeared by 0.1 eV, and their lifetimes, which would smooth peaks and dips, are left out.", "A reflectance is a flat surface's at normal incidence, and the colour is that of its mirror reflection in daylight. They and ε are means over polarisations. The film is free-standing and has that mean ε, and the sunlight is AM1.5G. The sphere is far smaller than the wavelength, and a value for a range is a mean over photon energy. The dip is the lowest clear local minimum from 390 to 750 nm, and its place is only rough.", "The lowest plasmon is taken as the first energy at which ε₁ rises through zero with an ε₂ under 2, or under 5 if that zero is sharp. The strongest peak of energy loss can lie far higher. Over 8 eV ε₁ often grazes zero, so the plasmon can be many eV wide, and another zero could have counted. Its energy hasn't been tested against measurement."], "values": {"unscreened_plasma_energy_of_free_electrons_eV": 3.17, "lowest_plasmon_eV": 14.72, "interband_onset_eV": null, "reflectance_percent": {"450 nm": 36, "550 nm": 33, "633 nm": 34, "650 nm": 34}, "permittivity_at_633_nm": {"ε1": 4.8, "ε2": 8.9}, "dip_in_reflectance": {"wavelength_nm": 540, "reflectance_percent": 33}, "interband_ε2": {"0.5 eV": 31, "0.75 eV": 23, "1 eV": 13, "1.25 eV": 11, "1.5 eV": 10, "2 eV": 8.7, "3 eV": 10, "5 eV": 9.1}, "colour_CIELAB": {"L*": 64, "a*": 2, "b*": -3, "C*": 4}, "sunlight_absorbed_by_an_opaque_piece_percent": 59, "daylight_through_a_10_nm_film_percent": 45, "absorption_of_a_small_sphere_in_water_um2_per_um3": {"400 to 700 nm": 14, "700 to 1350 nm": 9.8}, "mean_interband_ε2_from_800_to_2500_nm": 17}, "structure": {"cell": {"a": 6.187}, "sites": [["Y", "1a", 0, 0, 0], ["Y", "3c", 0, 0.5, 0.5], ["Sn", "1b", 0.5, 0.5, 0.5], ["Sb", "3d", 0.5, 0, 0]], "relaxed_in": "r²SCAN+rVV10", "starting_structure": "a calculated one from the Alexandria database"}, "ground_state": {"method": "r²SCAN+rVV10", "program": "dft", "energy_above_hull_meV_per_atom": 65, "magnetic_order": "none"}, "notes_on_the_results": {"notes": ["The mean ε₁ first rises through zero at 1.12 eV, but with an ε₂ of 12 that is too damped to count as a plasmon. The lowest zero that is sharp, or has little loss, is the plasmon at 14.72 eV.", "Up to 8 eV, the mean ε₂ of the transitions between bands has local peaks of 31 at 0.6 eV, 11 at 4.7 eV and 7.7 at 7.0 eV. It is already over 1 at 0.3 eV, the lowest energy that is looked at, so no onset is given. A clear window, in which it stays under 1 just above the plasmon, is looked for only where the plasmon lies under 5 eV.", "The absorption of a small sphere of it in water has no strong, clear peak between 0.5 and 5 eV, but rises to 58 μm² per μm³ by 5 eV. The sphere's plasmon needs ε₁ near −3.5 and a small ε₂."]}, "run_times": {"this_property": ["r²SCAN+rVV10 single point with independent-particle optics (8 atoms, 256 k-points, 137 bands, k·p interpolation between the k-points): 29 s on 4 vCPUs (AMD EPYC)."]}}